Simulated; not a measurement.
{"formula": "Ba2YFeO5", "space_group": "P2_1/c", "property": "magnetic ground state among collinear orders", "method": {"name": "r²SCAN+U (U = 2.5 eV on Fe)", "program": "dft", "known_error": "On oxides and halides with a U in our tests, it told rightly whether a magnet has a net moment or is an antiferromagnet in 158 of 184, missed measured ordered moments by 0.3 μB on average, and gave an order to 10 of 11 that really have none. Its competing phases and elements may have used one too. Put on one zero, their energies agreed within 0.13 meV per atom in nine of ten, but about one magnetic run in fifty ended in another state."}, "notes": ["The moments are spins alone, and a site's is that within a sphere whose radius is about 0.4 of its atom's shortest bond.", "A label such as O2 counts that element's sites, in the structure's order.", "In our tests on oxides, the gap in r²SCAN with a U missed measured ones by 0.5 eV on average, and was about as often too wide as too narrow."], "caution": "Some of these results are doubtful; see the notes after them.", "structure": {"cell": {"a": 7.837, "b": 6.085, "c": 14.631, "beta": 120.41}, "sites": [["Ba", "4e", 0.1127, 0.241, 0.1184], ["Ba", "4e", 0.366, 0.738, 0.3479], ["Y", "4e", 0.138, 0.2516, 0.87], ["Fe", "4e", 0.3411, 0.7353, 0.0837], ["O", "4e", 0.0289, 0.5507, 0.7751], ["O", "4e", 0.1588, 0.735, 0.6314], ["O", "4e", 0.2555, 0.5492, 0.4761], ["O", "4e", 0.2899, 0.046, 0.5212], ["O", "4e", 0.3858, 0.2343, 0.8226]], "relaxed_in": "r²SCAN+U (U = 2.5 eV on Fe)", "starting_structure": "a calculated one from the Materials Project"}, "values": {"magnetic_order": "antiferromagnetic", "kind_of_order_is_decided_in_this_method": true, "net_moment_μB_per_formula_unit": 0.0, "site_moments_μB": {"Fe": [3.72, -3.72], "O2": [0.17, -0.17], "O3": [0.16, -0.16], "O4": [0.17, -0.17], "O5": [0.17, -0.17]}, "list_of_orders": [{"order": "the ground state's order (spins opposed in all of the Fe–Fe pairs at 5.15 Å, half at 5.18 Å and none at 5.43 Å)", "energy_meV_per_magnetic_atom": -3.4}, {"order": "spins opposed in none of the Fe–Fe pairs at 5.15 Å, none at 5.18 Å and all at 5.43 Å", "energy_meV_per_magnetic_atom": -2.8}, {"order": "spins opposed in none of the Fe–Fe pairs at 5.15 Å, all at 5.18 Å and all at 5.43 Å", "energy_meV_per_magnetic_atom": -2.8}, {"order": "spins opposed in none of the Fe–Fe pairs at 5.15 Å, half at 5.18 Å and all at 5.43 Å", "energy_meV_per_magnetic_atom": -2.5}, {"order": "parallel spins", "energy_meV_per_magnetic_atom": 0}]}, "ground_state": {"method": "r²SCAN+U", "program": "dft", "energy_above_hull_meV_per_atom": 0}, "notes_on_the_results": {"notes": ["By their coarse meshes of k-points, the list's energies can be several meV off.", "Spins are opposed in all of the Fe–Fe pairs at 5.15 Å and in half at 5.18 Å.", "This is the lowest state found from 14 collinear starts. The list's distances and energies, per Fe, are from rougher runs with fewer k-points, on the structure relaxed from parallel spins. With the full k-points, and relaxed only where that promised a gain, this state lies 3.4 meV per Fe below parallel spins. Relaxing this order promised next to no gain, so its structure is the one to which the parallel start relaxed. The list leaves out further states, from −2.5 up."]}}